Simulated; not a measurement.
{"material": "amorphous Y₀.₉Si₀.₁O₁.₅₅ on monolayer MoS₂", "family": "amorphous insulators on monolayer channels", "design": {"channel": "MoS2", "host": "Y", "guest": "Si", "share": 0.1, "nitrogen": 0}, "what": "one periodic stack of amorphous Y₀.₉Si₀.₁O₁.₅₅ and monolayer MoS₂, with two interfaces", "formula": "Mo12Y38H8O69S24Si4", "method": "A stack is periodic, with one perfect trigonal prismatic sheet of 12 formula units between the two faces of a film of the insulator. The film was melted and quenched alone by the learned potential PET-MAD, with every mass set to 25 u, and four hydrogens on each face, which extra anions balance (two H₂O in an oxide). Restraints kept it within 21 Å, the anions apart, and each hydrogen on an anion near its face. That potential, with D3's dispersion, laid the sheet on the film and set the stack's height. Then r²SCAN+rVV10 relaxed its atoms for up to about eight steps at Γ, and r²SCAN at one other k-point lined up the sheet and the film's middle by the potentials at their atoms. The insulator's edges are medians over 6 cells of the glass alone, which PET-MAD quenched and r²SCAN relaxed. They are from PBE0 with 1/ε∞ of exact exchange, in one snapshot of PET-MAD's zero-point and 300 K vibrations. The sheet is cut from the 2H crystal, as r²SCAN+rVV10 relaxes that. Its edges are the free sheet's in HSE06, each moved as spin–orbit coupling moves r²SCAN's. The code is our DFT code, but for the crystal, the spin–orbit shifts and the glass's ε∞, which are VASP's.", "check_against_measurements": {"summary": "This method failed its check, against 20 barriers for holes by photoemission on MoS₂ and WS₂ of one or more layers. A change of insulator was 1.31 eV off (root mean square), where 0.5 was allowed and predicting no change gives 1.28. The values were 1.0 eV off, and the worst, one each of TiO₂ and ZnO, 2.5 eV. Three changes of channel on silica were 0.95 eV off, against 0.57. Six conduction edges by internal photoemission were from 0.4 eV too low to 1.4 eV too high. These figures are from before hydrogen was tethered to the anions in the melt. The channel's gap, which the barrier for electrons subtracts, is unchecked, as are the density, the permittivity and the bonds.", "properties": {}}, "caveats": ["The barriers rest on the dipoles of the film's faces, which the potential and the assumed amount of hydrogen set, and the standard errors leave that out. The potential feels no long-range field, and nothing keeps a film unpolarised. So a stack's barriers are for the film's middle, between faces whose own can differ by 2 eV. An insulator that is grown on a sheet may meet it quite differently, and its screening of the sheet's gap isn't included.", "A stack has a gap if r²SCAN gives it over 0.3 eV at its one k-point. The others are averaged in, and the mean is unsound if they are the majority.", "By our own rule, a cell is partly crystallised if its cations' strongest Bragg peak is over half a perfect crystal's. Glassy ones have 0.15 to 0.4 of it, and some lie between.", "The hybrid's gaps of these glasses can miss those of real films by about 2 eV either way. Silica's is 9.9 eV against a measured 8.9 (Afanas'ev and Stesmans, 2000).", "The quick quench leaves defects in some films, such as molecules of water, or silicon with under four anions."], "this_stack": {"electron_barrier_ev": 3.62, "hole_barrier_ev": 0.315, "r2scan_gap_at_one_k_point_ev": 1.196}, "mean_of_all_stacks": {"electron_barrier_ev": 3.695, "hole_barrier_ev": 0.24, "percent_with_a_gap": 100.0}, "partly_crystallised": false, "strongest_bragg_peak_of_the_cations": 0.27, "closest_pair_across_without_hydrogen": {"atoms": "S–O", "angstrom": 2.99}, "hydrogens_on_no_anion": 0, "oxygens_with_two_or_more_hydrogens": 0, "silicons_with_under_four_anions": 0, "quench_ps": 14.7, "structure_from_learned_potential": {"lattice_angstrom": [[11.0, 0.0, 0.0], [-5.5, 9.526, 0.0], [0.0, 0.0, 25.178]], "sites_fractional": [["Mo", 0.1958, 0.7035, 0.0541], ["S", 0.8629, 0.3698, 0.9928], ["S", 0.8616, 0.3687, 0.1166], ["Mo", 0.3629, 0.0368, 0.0532], ["S", 0.0276, 0.7025, 0.9933], ["S", 0.03, 0.7024, 0.117], ["Mo", 0.1953, 0.202, 0.0548], ["S", 0.8662, 0.8747, 0.9959], ["S", 0.8621, 0.869, 0.1176], ["Mo", 0.3629, 0.5381, 0.0536], ["S", 0.0282, 0.202, 0.9938], ["S", 0.0311, 0.2051, 0.1175], ["Mo", 0.5294, 0.8695, 0.0537], ["S", 0.1942, 0.5355, 0.9924], ["S", 0.1972, 0.5377, 0.1158], ["Mo", 0.5298, 0.3697, 0.0543], ["S", 0.1937, 0.0353, 0.9925], ["S", 0.1968, 0.0356, 0.1159], ["Mo", 0.6952, 0.7027, 0.055], ["S", 0.3617, 0.3689, 0.9927], ["S", 0.3622, 0.3722, 0.1152], ["Mo", 0.8621, 0.0378, 0.0567], ["S", 0.53, 0.7033, 0.9922], ["S", 0.5279, 0.7036, 0.1159], ["Mo", 0.6962, 0.203, 0.0544], ["S", 0.3627, 0.8693, 0.9917], ["S", 0.3644, 0.8725, 0.1143], ["Mo", 0.8623, 0.5353, 0.0551], ["S", 0.5307, 0.2041, 0.9921], ["S", 0.5287, 0.2027, 0.1155], ["Mo", 0.0302, 0.8691, 0.0556], ["S", 0.6969, 0.5362, 0.9934], ["S", 0.6949, 0.5356, 0.1166], ["Mo", 0.0282, 0.3697, 0.0548], ["S", 0.6977, 0.0365, 0.9932], ["S", 0.6927, 0.0356, 0.1168], ["Si", 0.7743, 0.2134, 0.7061], ["Y", 0.3443, 0.1204, 0.2965], ["O", 0.6486, 0.8177, 0.2686], ["Y", 0.2483, 0.9261, 0.7472], ["O", 0.1259, 0.1481, 0.7048], ["O", 0.6163, 0.6143, 0.3302], ["O", 0.3258, 0.4638, 0.5172], ["O", 0.8398, 0.1453, 0.7476], ["O", 0.0869, 0.6469, 0.6858], ["O", 0.3221, 0.2037, 0.2179], ["O", 0.3624, 0.8238, 0.7593], ["Y", 0.9294, 0.9808, 0.747], ["O", 0.9314, 0.0297, 0.3639], ["Y", 0.232, 0.5895, 0.741], ["Y", 0.7153, 0.3079, 0.3072], ["O", 0.989, 0.8124, 0.4729], ["O", 0.5475, 0.1279, 0.2636], ["O", 0.5988, 0.0429, 0.4629], ["O", 0.4839, 0.181, 0.5827], ["Y", 0.1003, 0.6707, 0.2742], ["Y", 0.7404, 0.9233, 0.6122], ["Y", 0.0911, 0.2769, 0.6431], ["O", 0.3592, 0.7916, 0.554], ["O", 0.0178, 0.8148, 0.2983], ["O", 0.3673, 0.1206, 0.8008], ["O", 0.215, 0.0121, 0.5342], ["Y", 0.8331, 0.8328, 0.3168], ["O", 0.1539, 0.3885, 0.7855], ["O", 0.5235, 0.4887, 0.6193], ["O", 0.2825, 0.9901, 0.6659], ["O", 0.709, 0.6118, 0.4769], ["Y", 0.1862, 0.8122, 0.5168], ["Y", 0.2445, 0.2633, 0.7777], ["O", 0.2773, 0.854, 0.4362], ["Y", 0.5519, 0.8483, 0.505], ["Y", 0.5881, 0.3292, 0.7894], ["O", 0.2672, 0.4805, 0.673], ["Y", 0.4544, 0.9667, 0.6194], ["Y", 0.605, 0.465, 0.3998], ["O", 0.7434, 0.8856, 0.806], ["O", 0.2402, 0.2505, 0.5921], ["O", 0.5216, 0.2563, 0.4675], ["O", 0.4359, 0.6706, 0.4444], ["Y", 0.4524, 0.0736, 0.4102], ["Y", 0.3829, 0.2386, 0.6452], ["O", 0.0606, 0.0757, 0.8185], ["O", 0.3098, 0.8982, 0.3237], ["O", 0.0388, 0.7023, 0.5782], ["O", 0.6369, 0.0239, 0.5686], ["O", 0.7234, 0.3122, 0.8489], ["Y", 0.955, 0.4309, 0.4026], ["Y", 0.9351, 0.3253, 0.813], ["Y", 0.0961, 0.8369, 0.3824], ["O", 0.1052, 0.6348, 0.3602], ["Si", 0.8262, 0.7627, 0.4529], ["O", 0.1308, 0.1823, 0.4758], ["Y", 0.3432, 0.2414, 0.5158], ["O", 0.604, 0.7366, 0.5645], ["Y", 0.0303, 0.8172, 0.6444], ["O", 0.7873, 0.4568, 0.3767], ["O", 0.1131, 0.4535, 0.5834], ["Y", 0.0079, 0.9947, 0.5262], ["O", 0.404, 0.6739, 0.3113], ["O", 0.4574, 0.4087, 0.8407], ["Y", 0.3349, 0.7339, 0.3808], ["O", 0.4916, 0.7996, 0.6542], ["Y", 0.0627, 0.3168, 0.5158], ["O", 0.89, 0.1885, 0.8786], ["O", 0.2424, 0.2603, 0.3077], ["O", 0.7493, 0.848, 0.6929], ["O", 0.766, 0.339, 0.7393], ["Y", 0.1534, 0.201, 0.385], ["O", 0.8773, 0.2729, 0.4682], ["O", 0.9479, 0.1289, 0.5736], ["Y", 0.2661, 0.3717, 0.2376], ["O", 0.0402, 0.5546, 0.7928], ["O", 0.0192, 0.836, 0.7373], ["O", 0.8512, 0.2513, 0.3516], ["Y", 0.579, 0.8766, 0.7359], ["O", 0.781, 0.4323, 0.5603], ["Y", 0.3715, 0.5951, 0.5992], ["O", 0.8868, 0.8434, 0.5903], ["Y", 0.4986, 0.9161, 0.278], ["O", 0.6199, 0.0848, 0.689], ["O", 0.4552, 0.3423, 0.7251], ["O", 0.2971, 0.7863, 0.2268], ["O", 0.7518, 0.7586, 0.8943], ["Si", 0.3343, 0.5026, 0.4545], ["Y", 0.7726, 0.0695, 0.4055], ["Y", 0.9556, 0.4991, 0.6162], ["O", 0.1741, 0.4615, 0.4344], ["O", 0.5641, 0.9577, 0.364], ["Y", 0.9132, 0.5982, 0.743], ["O", 0.2388, 0.0643, 0.3838], ["O", 0.1233, 0.4673, 0.2493], ["O", 0.704, 0.5628, 0.7752], ["Y", 0.6625, 0.221, 0.525], ["O", 0.8154, 0.6088, 0.6601], ["O", 0.8461, 0.7438, 0.3907], ["O", 0.5187, 0.2572, 0.351], ["Y", 0.6143, 0.6556, 0.8258], ["Y", 0.724, 0.6013, 0.5713], ["Si", 0.5312, 0.6543, 0.2868], ["O", 0.8717, 0.4889, 0.2535], ["O", 0.468, 0.5439, 0.2387], ["O", 0.8867, 0.2876, 0.6584], ["Y", 0.8872, 0.0023, 0.874], ["O", 0.3772, 0.4009, 0.423], ["Y", 0.5995, 0.5816, 0.6973], ["O", 0.7948, 0.8914, 0.4687], ["O", 0.4891, 0.6499, 0.758], ["H", 0.0254, 0.4081, 0.2408], ["H", 0.8367, 0.4945, 0.2191], ["H", 0.3801, 0.2012, 0.19], ["H", 0.3017, 0.7314, 0.1979], ["H", 0.4324, 0.3779, 0.8769], ["H", 0.3512, 0.0923, 0.8376], ["H", 0.7254, 0.2692, 0.8819], ["H", 0.7527, 0.7099, 0.9257]]}, "structure_after_r2scan": {"lattice_angstrom": [[11.0, 0.0, 0.0], [-5.5, 9.526, 0.0], [0.0, 0.0, 25.178]], "sites_fractional": [["Mo", 0.2513, 0.7346, 0.0542], ["S", 0.9178, 0.4004, 0.9916], ["S", 0.9175, 0.4, 0.1162], ["Mo", 0.418, 0.0674, 0.0533], ["S", 0.0842, 0.7335, 0.9921], ["S", 0.0842, 0.7337, 0.1164], ["Mo", 0.2506, 0.2334, 0.0539], ["S", 0.9186, 0.9035, 0.993], ["S", 0.9178, 0.9005, 0.1165], ["Mo", 0.4177, 0.5677, 0.054], ["S", 0.0835, 0.2337, 0.9921], ["S", 0.0862, 0.2358, 0.1169], ["Mo", 0.5844, 0.9006, 0.0544], ["S", 0.2508, 0.5678, 0.9921], ["S", 0.2514, 0.5676, 0.116], ["Mo", 0.5841, 0.4002, 0.0539], ["S", 0.2504, 0.0669, 0.9914], ["S", 0.2509, 0.0656, 0.1152], ["Mo", 0.7503, 0.7342, 0.0544], ["S", 0.4172, 0.4005, 0.9918], ["S", 0.4174, 0.4007, 0.1155], ["Mo", 0.9179, 0.0688, 0.0551], ["S", 0.5837, 0.7341, 0.9923], ["S", 0.5836, 0.7335, 0.1167], ["Mo", 0.7512, 0.2341, 0.0538], ["S", 0.4181, 0.9002, 0.9918], ["S", 0.4184, 0.9024, 0.1158], ["Mo", 0.918, 0.5668, 0.0543], ["S", 0.5849, 0.2344, 0.9916], ["S", 0.5839, 0.2337, 0.1159], ["Mo", 0.0845, 0.9003, 0.054], ["S", 0.7513, 0.5669, 0.9927], ["S", 0.7506, 0.5669, 0.1162], ["Mo", 0.0841, 0.4007, 0.054], ["S", 0.7511, 0.0666, 0.9924], ["S", 0.7503, 0.0679, 0.1167], ["Si", 0.76, 0.2038, 0.7069], ["Y", 0.3222, 0.1144, 0.2976], ["O", 0.6276, 0.813, 0.2703], ["Y", 0.2319, 0.9168, 0.7478], ["O", 0.1123, 0.1388, 0.7047], ["O", 0.5963, 0.6072, 0.3311], ["O", 0.3065, 0.4538, 0.5178], ["O", 0.8295, 0.1388, 0.7482], ["O", 0.0715, 0.6358, 0.686], ["O", 0.3002, 0.2108, 0.2199], ["O", 0.3455, 0.8138, 0.76], ["Y", 0.9155, 0.9727, 0.7459], ["O", 0.9106, 0.0204, 0.365], ["Y", 0.2162, 0.5809, 0.7406], ["Y", 0.6932, 0.3008, 0.3065], ["O", 0.9702, 0.7999, 0.4733], ["O", 0.5207, 0.1189, 0.263], ["O", 0.5792, 0.0325, 0.4633], ["O", 0.4663, 0.1695, 0.5834], ["Y", 0.0906, 0.6732, 0.2741], ["Y", 0.7249, 0.9138, 0.6126], ["Y", 0.0749, 0.2674, 0.6433], ["O", 0.3423, 0.7818, 0.5542], ["O", 0.9951, 0.8044, 0.2977], ["O", 0.3511, 0.1138, 0.8004], ["O", 0.1988, 0.0014, 0.5337], ["Y", 0.8137, 0.8249, 0.3176], ["O", 0.14, 0.3806, 0.7859], ["O", 0.507, 0.4776, 0.6193], ["O", 0.2654, 0.9782, 0.6663], ["O", 0.6897, 0.6011, 0.4773], ["Y", 0.1696, 0.8017, 0.5165], ["Y", 0.2324, 0.2578, 0.7761], ["O", 0.2571, 0.8426, 0.4347], ["Y", 0.5343, 0.8374, 0.5057], ["Y", 0.574, 0.3195, 0.7894], ["O", 0.2531, 0.4685, 0.6744], ["Y", 0.4361, 0.9533, 0.6201], ["Y", 0.5852, 0.4536, 0.4014], ["O", 0.7283, 0.8798, 0.8069], ["O", 0.2242, 0.2405, 0.5929], ["O", 0.5033, 0.2464, 0.4682], ["O", 0.4174, 0.6595, 0.4442], ["Y", 0.4321, 0.064, 0.4119], ["Y", 0.3661, 0.2267, 0.6458], ["O", 0.0482, 0.0683, 0.8175], ["O", 0.2788, 0.8791, 0.3186], ["O", 0.024, 0.6922, 0.5782], ["O", 0.619, 0.0124, 0.5693], ["O", 0.7047, 0.2939, 0.8488], ["Y", 0.9354, 0.4165, 0.4001], ["Y", 0.924, 0.3184, 0.8131], ["Y", 0.0743, 0.8229, 0.3824], ["O", 0.0857, 0.623, 0.3593], ["Si", 0.8076, 0.7518, 0.4535], ["O", 0.1139, 0.172, 0.4774], ["Y", 0.3266, 0.234, 0.5171], ["O", 0.5871, 0.7264, 0.5655], ["Y", 0.0167, 0.8071, 0.6445], ["O", 0.7667, 0.4442, 0.3769], ["O", 0.0953, 0.4414, 0.5842], ["Y", 0.9909, 0.9833, 0.5269], ["O", 0.3758, 0.6527, 0.3088], ["O", 0.4482, 0.4035, 0.8412], ["Y", 0.3163, 0.7218, 0.3808], ["O", 0.4727, 0.787, 0.6554], ["Y", 0.0422, 0.305, 0.5159], ["O", 0.8842, 0.1851, 0.8813], ["O", 0.2242, 0.2579, 0.3123], ["O", 0.7334, 0.8395, 0.6936], ["O", 0.7523, 0.3303, 0.7397], ["Y", 0.1308, 0.1865, 0.3884], ["O", 0.8604, 0.2566, 0.4647], ["O", 0.931, 0.1184, 0.5738], ["Y", 0.2506, 0.3797, 0.2463], ["O", 0.024, 0.5445, 0.7931], ["O", 0.0033, 0.8262, 0.7368], ["O", 0.8231, 0.2366, 0.3493], ["Y", 0.5624, 0.8664, 0.7367], ["O", 0.765, 0.4217, 0.5597], ["Y", 0.3552, 0.5834, 0.5998], ["O", 0.8708, 0.8329, 0.5912], ["Y", 0.4743, 0.9078, 0.2775], ["O", 0.605, 0.0742, 0.6906], ["O", 0.4417, 0.333, 0.7252], ["O", 0.2845, 0.7741, 0.2215], ["O", 0.7619, 0.7539, 0.8922], ["Si", 0.3153, 0.4916, 0.455], ["Y", 0.7494, 0.0589, 0.4053], ["Y", 0.9375, 0.488, 0.6165], ["O", 0.1555, 0.451, 0.4344], ["O", 0.5322, 0.9415, 0.3642], ["Y", 0.8978, 0.5885, 0.7427], ["O", 0.2175, 0.0508, 0.3824], ["O", 0.1033, 0.467, 0.2434], ["O", 0.6896, 0.5531, 0.7753], ["Y", 0.6423, 0.2092, 0.5261], ["O", 0.7995, 0.5972, 0.66], ["O", 0.8273, 0.7342, 0.391], ["O", 0.4972, 0.2459, 0.3518], ["Y", 0.6051, 0.6486, 0.8261], ["Y", 0.7081, 0.5916, 0.572], ["Si", 0.5143, 0.6478, 0.2868], ["O", 0.856, 0.4827, 0.2538], ["O", 0.4604, 0.5406, 0.2369], ["O", 0.8697, 0.2764, 0.6583], ["Y", 0.8771, 0.9957, 0.8719], ["O", 0.3579, 0.3882, 0.4244], ["Y", 0.5825, 0.5701, 0.6974], ["O", 0.7771, 0.8806, 0.4697], ["O", 0.4778, 0.6409, 0.7596], ["H", 0.0043, 0.412, 0.2355], ["H", 0.816, 0.5029, 0.2234], ["H", 0.3727, 0.2263, 0.195], ["H", 0.2874, 0.6989, 0.2028], ["H", 0.4211, 0.371, 0.8771], ["H", 0.3323, 0.0848, 0.8371], ["H", 0.711, 0.2479, 0.8804], ["H", 0.7834, 0.7025, 0.9178]]}, "definitions": "The barrier for holes is the channel's valence edge less the insulator's, and that for electrons is the insulator's conduction edge less the channel's. By our own rule, the glass's valence edge passes over one filled level for every 20 anions, which in oxides usually puts it 0.2 to 0.7 eV under the highest, and with nitrogen can put it further. Its conduction edge passes over up to as many empty levels that are spread over fewer than ten atoms.", "run_times": ["r²SCAN and HSE06 on the channel in our DFT code, 2 runs (3 to 12 atoms): 8 to 30 s each on 16 vCPUs (AMD EPYC, Intel Xeon).", "melt, quench and vibrations of the glass with PET-MAD, 6 runs (102 atoms): 940 to 2,115 s each on 4 vCPUs (AMD EPYC, Intel Xeon).", "r²SCAN relaxation of the glass in our DFT code, 6 runs (102 atoms): 167 to 469 s each on 16 vCPUs (AMD EPYC, Intel Xeon).", "levels of the glass in our DFT code, once with HSE06 and twice with dielectric-dependent PBE0, 6 runs (102 atoms): 212 to 444 s each on 16 vCPUs (AMD EPYC, Intel Xeon).", "melt and quench of the film with PET-MAD, 16 runs (119 atoms): 603 to 2,166 s each on 4 vCPUs (AMD EPYC, Intel Xeon).", "relaxation of the sheet on the film with PET-MAD and D3, 16 runs (155 atoms): 311 to 675 s each on 4 vCPUs (AMD EPYC).", "r²SCAN+rVV10 relaxation of the stack in our DFT code, 16 runs (155 atoms): 56 to 250 s each on 16 vCPUs (AMD EPYC, Intel Xeon)."]}